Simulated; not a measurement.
{"formula": "Y3GaS6", "space_group": "Cmc2_1", "property": "Pockels effect", "method": {"name": "r²SCAN perturbation theory for χ⁽²⁾, the Raman tensors, the Born charges and the vibrations at Γ, in a clamped cell at 0 K and at low optical frequency", "program": "The DFT code, with our own scripts for combining those by Veithen, Gonze and Ghosez's formula", "known_error": "In our tests on ten bulk crystals with gaps over 1.5 eV in r²SCAN, a main entry was typically 16% from the measured one and 0.6 to 1.3 times it, but three or four times off against films of AlN and GaN, and other entries were rougher."}, "notes": ["r is in Voigt's notation, with x, y and z along a, b and c. Symmetry gives the entries that aren't listed, and all change sign in the inverted crystal.", "Each largest value is over all polarisations of the light and directions of the field. The field's sense, which isn't given, is the one that makes r positive, and its parts' signs follow that.", "A field E changes the refractive index n by −n³rE/2.", "The remaining notes are on the crystal's structure and ground state.", "The gap in r²SCAN is typically 20 to 30% too narrow, by our tests."], "structure": {"cell": {"a": 10.694, "b": 13.287, "c": 6.451}, "sites": [["Y", "4a", 0, 0.0984, 0], ["Y", "8b", 0.185, 0.4002, 0.0875], ["Ga", "4a", 0, 0.2996, 0.6251], ["S", "4a", 0, 0.2832, 0.2758], ["S", "4a", 0, 0.459, 0.7691], ["S", "8b", 0.1626, 0.03, 0.2928], ["S", "8b", 0.1647, 0.2331, 0.8025]], "relaxed_in": "r²SCAN", "starting_structure": "a calculated one from the Materials Project"}, "values": {"largest_r_pm_per_V": 2.46, "largest_n3r_pm_per_V": 36.8, "largest_n3r_over_the_permittivity_along_the_field_pm_per_V": 2.91, "of_the_largest_r": {"light_polarised": "along c", "field": "along c", "electrons_part_pm_per_V": 1.07, "ions_part_pm_per_V": 1.39, "clamped_permittivity_along_the_field": 12.7, "vibrations_that_give_most": [{"frequency_cm-1": 236, "part_pm_per_V": 1.2, "kinetic_energy": "78% on S and 19% on Y"}, {"frequency_cm-1": 255, "part_pm_per_V": 0.64, "kinetic_energy": "82% on S and 10% on Y"}]}, "r_pm_per_V": {"r33": 2.46, "r23": -1.73, "r42": -1.3, "r13": -1.03, "r51": -0.9}, "electrons_parts_pm_per_V": {"r33": 1.07, "r23": -0.87, "r42": -0.83, "r13": -0.69, "r51": -0.68}, "ions_parts_pm_per_V": {"r33": 1.39, "r23": -0.86, "r42": -0.47, "r13": -0.33, "r51": -0.22}, "refractive_indices_for_light_polarised": {"along a": 2.437, "along b": 2.404, "along c": 2.465}}, "ground_state": {"method": "r²SCAN", "program": "dft", "energy_above_hull_meV_per_atom": 0, "magnetic_order": "none"}, "notes_on_the_results": {"notes": ["The electrons' response keeps r²SCAN's own gap, which is about 2.6 eV on its k-mesh, though a mesh can miss the band edges. The cell is clamped, as above its acoustic resonances, so the part that a piezoelectric strain adds is left out.", "The product n³r is largest for about the same light and field as r.", "The ratio of n³r to the clamped permittivity along the field is largest for about the same light and field as r."]}, "run_times": {"this_property": ["r²SCAN DFPT Raman tensors and χ⁽²⁾ with their ground state (20 atoms, 36 k-points, further k-points of its own for the field's response): 3.9 min on 16 vCPUs (AMD EPYC).", "r²SCAN DFPT Γ-point phonons, permittivity and Born charges with their ground state (20 atoms, 48 k-points, further k-points of its own for the field's response): 91 s on 16 vCPUs (AMD EPYC).", "Together these used 86 vCPU-minutes."]}}